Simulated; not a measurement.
{"formula": "TlAg2InTe4", "space_group": "I-4", "property": "refractive index and optical absorption", "method": {"name": "r²SCAN with spin–orbit coupling, by independent particles, without excitons, local fields or phonons", "program": "dft"}, "notes": ["Optical spectrum by independent particles, in the DFT code with r²SCAN and spin–orbit coupling, on the structure that r²SCAN+rVV10 relaxed, without excitons, local fields or phonons. Each transition is smeared by 0.1 eV, which limits how well an onset is placed.", "The remaining notes are on the crystal's structure and ground state.", "r²SCAN+rVV10 puts Cu's and Ag's filled d levels too high, so such a compound's gap is typically 0.6 to 1.1 eV too narrow, and can close."], "caution": "Some of these results are doubtful; see the notes after them.", "values": {"refractive_index_at_589_nm": null, "onset_of_direct_absorption_at_1_per_μm_eV": null}, "structure": {"cell": {"a": 6.491, "c": 12.912}, "sites": [["Tl", "2a", 0, 0, 0], ["Ag", "2b", 0, 0, 0.5], ["Ag", "2c", 0, 0.5, 0.25], ["In", "2d", 0, 0.5, 0.75], ["Te", "8g", 0.2402, 0.245, 0.3727]], "relaxed_in": "r²SCAN+rVV10", "starting_structure": "a calculated one from the Open Quantum Materials Database"}, "ground_state": {"method": "r²SCAN+rVV10", "program": "dft", "energy_above_hull_meV_per_atom": 48, "magnetic_order": "none"}, "notes_on_the_results": {"notes": ["Since the spectrum couldn't be moved to HSE06's gap, none of the figures in these notes is given as a value.", "The coupling has inverted r²SCAN's bands, as their symmetry shows, so the gap has closed and opened again. A shift would move such a gap the wrong way. So the spectrum isn't moved to HSE06's gap. r²SCAN's least direct gap is 0.02 eV with the coupling and 0.08 without, and its band gap 0.01 and 0.08.", "Averaged over polarisations, absorption reaches 1 per μm (10⁴ cm⁻¹) at 0.14 eV, which is 0.13 eV above the band gap of 0.01 eV, and 10 per μm at 1.06 eV. At 589 nm (2.10 eV) it is 21 per μm.", "Some polarisation reaches 1 per μm at 0.09 eV, and at 0.28 eV all of them do, a spread of 0.19 eV. By axis, it is first reached at 0.28 eV across c and 0.09 eV along c. In between, the strongest absorption falls back to 1.4 per μm, at 0.25 eV.", "Up to 7 eV, the mean ε₂, smoothed by 0.1 eV, has peaks of 4.0 at 0.2 eV, 11 at 1.4 eV, 7.0 at 2.5 eV and 10 at 4.6 eV.", "With the ions held, the mean permittivity is 22.41 in the static limit, for a long-wave index of 4.73 and a birefringence of 1.108. At 589 nm the mean refractive index is 2.89 (2.81 across c and 3.03 along c), with a birefringence of 0.221. That photon's energy lies above the direct gap, so the index there is the real part of a complex one, and can change fast with the wavelength. The mean index rises by 0.0727 from 656 to 486 nm, for an Abbe number of 26.0, which doesn't count, since the crystal absorbs at or near those wavelengths.", "Sunlight (AM1.5G) offers 69.0 mA/cm² above the band gap of 0.01 eV, of which a film 500 nm thick on a mirror, with no reflection at its front, absorbs 67.7. With only the radiative loss of a perfect absorber with that gap, the film's efficiency would be 0.1%.", "Without the coupling, by the same functional and shift, absorption would reach 1 per μm at 0.08 eV, which is at its band gap of 0.08 eV; at 589 nm the absorption would be 18 per μm and the index 2.88; the film's efficiency would be 0.1%.", "With the coupling the unshifted direct gap is under 0.15 eV. In this sum one k-point at so narrow a gap stands for its whole cell of the mesh, or is missed, so the absorption near the edge and the permittivity can be out several times over."], "on_the_method": {"known_error": "Our tests don't cover a spectrum that fails its checks."}}, "run_times": {"this_property": ["r²SCAN single point, 2 runs (8 atoms): 16 s (32 k-points) and 72 s (432 k-points) on 4 vCPUs (Intel Xeon).", "r²SCAN single point with band energies (8 atoms, 200 k-points, bands at 126 k-points): 14 s on 16 vCPUs (Intel Xeon).", "r²SCAN single point with band energies, 3 runs (8 atoms, 200 k-points, bands at 3 k-points): 26 to 41 s each on 4 vCPUs (Intel Xeon), summing to 95 s.", "HSE06 single point with band energies, 2 runs (8 atoms, 75 k-points): 26 s (bands at 3 k-points) and 31 s (bands at 1 k-point) on 16 vCPUs (Intel Xeon).", "HSE06 single point (8 atoms, 75 k-points): 42 s on 16 vCPUs (Intel Xeon).", "r²SCAN+SOC single point with band energies (8 atoms, 5×5×5 k-mesh, with a search for the band edges over many further k-points): 54 s on 16 vCPUs (Intel Xeon).", "r²SCAN+SOC ground state and band symmetries (8 atoms, 6×6×6 k-mesh): 90 s on 16 vCPUs (Intel Xeon).", "r²SCAN+SOC single point with independent-particle optics (8 atoms, 5×5×5 k-mesh, 15×15×15 k-mesh for the optics, 222 bands): 17 min on 16 vCPUs (Intel Xeon).", "r²SCAN single point with independent-particle optics (8 atoms, 5×5×5 k-mesh, 15×15×15 k-mesh for the optics, 111 bands): 99 s on 16 vCPUs (Intel Xeon).", "r²SCAN single point with independent-particle optics (8 atoms, 245 k-points, 111 bands, k·p interpolation between the k-points): 2.6 min on 4 vCPUs (Intel Xeon).", "Together these used 6.4 vCPU-hours."]}}